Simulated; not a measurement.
{"formula": "Ba6AsS2Br3", "space_group": "C2/m", "property": "band gap", "method": {"name": "HSE06, without phonons or spin–orbit coupling", "program": "dft", "known_error": "In our tests HSE06 closed several narrow gaps, of up to 0.3 eV, and an optical one of 0.75 eV. A zero can also be false where the real crystal has a lower symmetry."}, "notes": ["The calculation keeps the crystal's symmetry, so it could miss a gap that needs orbitals or charges to order, or atoms to pair."], "structure": {"cell": {"a": 7.959, "b": 13.791, "c": 8.073, "beta": 109.15}, "sites": [["Ba", "4i", 0.2619, 0, 0.7757], ["Ba", "8j", 0.2431, 0.1682, 0.2247], ["As", "2a", 0, 0, 0], ["S", "4g", 0, 0.3332, 0], ["Br", "2d", 0, 0.5, 0.5], ["Br", "4h", 0, 0.1647, 0.5]], "relaxed_in": "r²SCAN+rVV10", "starting_structure": "a calculated one from the Alexandria database"}, "values": {"band_gap_eV": 0.0}, "ground_state": {"method": "r²SCAN+rVV10", "program": "dft", "energy_above_hull_meV_per_atom": 0, "band_gap_eV": 0.0, "magnetic_order": "none"}, "run_times": {"this_property": ["HSE06 single point with band energies (12 atoms, 36 k-points, bands at 9 k-points): 39 s on 32 vCPUs (Intel Xeon)."]}}